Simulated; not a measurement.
{"reaction": "AlH2Et → AlH3 + C2H4", "what": "β-Hydride elimination from Et in ethyldihydridoaluminium, in the gas", "ligands": {"Et": "ethyl"}, "about": "Each species is calculated as one uncharged molecule in vacuum, in its lowest form found, whatever its form in a real solid, liquid or vapour. Molecules are chosen to fill series, and some have never been made.", "series": ["β-Hydride elimination from Et in MH2Et, in the gas", "β-Hydride elimination from X in AlH2X, in the gas", "β-Hydride elimination from Et in AlEtZ2, in the gas"], "method": {"program": "The DFT code, in Gaussian basis sets, with all electrons and scalar relativity (X2C).", "structures": "Shapes, conformers and spins were searched with the learned potential OrbMol-v2. The lowest few of each spin were then relaxed in PBE0-D3(BJ), which also gave the harmonic vibrations. That used x2c-TZVPPall on C and H, and the energies' basis on other atoms.", "energies": "Single points on those structures, each with a search for lower electronic states, in x2c-TZVPPall (quadruple zeta from K on) with added diffuse functions, and with no counterpoise correction. Open shells are unrestricted, and so is a singlet where that lowers it. Each species has the spin that is lowest in ωB97M-V, which is the main method. ωB97M(2) is a double hybrid.", "CCSD(T)": "On restricted Hartree–Fock orbitals, in x2c-TZVPPall, plus MP2's change on going to x2c-QZVPPall with added diffuse functions. Hf to Hg instead have cc-pwCVTZ-PP and cc-pwCVQZ-PP, with core potentials. The valence is correlated, with any shells just under it, and the rest is frozen. It isn't extrapolated to a complete basis.", "thermal_terms": "An ideal gas at 1 bar, of rigid rotors with PBE0-D3(BJ)'s unscaled harmonic vibrations. The entropy of modes under about 100 cm⁻¹ is damped by Grimme's formula. Only one conformer counts, so entropies and free energies of floppy molecules are rough. All the methods share these terms, and the spin–orbit shift.", "charges_and_bond_orders": "Intrinsic charges and spin populations come from the DFT code's own form of intrinsic atomic orbitals, and bond orders are Wiberg–Mayer indices in similar orbitals.", "spin_orbit_coupling": "Only degenerate radicals' first-order lowering is counted, from their PBE0 orbitals, or for a free atom from the DFT code's built-in PBE atom."}, "check_against_measurements": "This kind of step is unchecked, as the check had no such case. On 16 measured enthalpies of reductive elimination (of H2, CH4, SiH4 or a halogen, mostly from groups 13 and 14), ωB97M-V is off by a mean of 11 kJ/mol (3.7%), and passes the marks that were set beforehand.", "check_of_the_search": "Of 139 random reactions that were searched again, with 2.5 times the effort and other random starts, 0 of 263 species and 2 of 32 saddles came out over 4 kJ/mol lower. The largest fall in a barrier was 41 kJ/mol (13%). The reaction enthalpies moved by a mean of 0.1 kJ/mol (0.04%). That leaves out 1 whose repeat hadn't ended.", "products_less_reactants": {"enthalpy_at_298_K_kJ_per_mol": {"ωB97M-V": 120.9, "PBE0-D3(BJ)": 134.9, "r²SCAN-D4": 127.7, "ωB97M(2)": 120.1, "CCSD(T)": 114.4}, "agreement": "The 5 values agree on its sign. They span 21 kJ/mol, or 17% of ωB97M-V's.", "its_parts_kJ_per_mol": {"ωB97M-V electronic energy": 137.3, "spin–orbit shift": 0.0, "PBE0-D3(BJ) zero-point energy": -19.7, "heating to 298 K": 3.4}, "PBE0-D3(BJ)_entropy_at_298_K_J_per_mol_K": 122, "ωB97M-V_Gibbs_energy_at_1_bar_kJ_per_mol": {"298 K": 85, "500 K": 59, "700 K": 34}, "D3(BJ)_dispersion's_part_of_PBE0's_value_kJ_per_mol": 5.6}, "barrier": {"path": "One step, in the reactant's spin, in which a hydrogen moves from the ligand's β carbon to the centre, through a four-membered ring. No other mechanism was searched, and one may be faster.", "search": "It's the lowest found in 16 tries with the learned potential OrbMol-v2, refined in PBE0-D3(BJ). It was followed downhill to both sides in PBE0-D3(BJ) too.", "check_against_measurements": "A check on 9 measured activation energies (of β-hydride elimination from alkyls of B, Al and Ga, and of the decay of SiH4, Si2H6 and GeH4) missed its marks, as only 5 gave a saddle in PBE0. With ωB97M-V added for such saddles, 9 of the same cases give one, and ωB97M-V is off by a mean of 10 kJ/mol (6.3%), and most on Si2H6, whose saddle lies under its products. Its changes between like molecules are 83% off, and too few are clear for a verdict.", "notes": ["In enthalpy the saddle lies below the separate products, so parting those takes more than this barrier."], "from_the_separate_reactants_to_the_saddle_without_tunnelling": {"enthalpy_at_298_K_kJ_per_mol": {"ωB97M-V": 119.1, "PBE0-D3(BJ)": 111.4, "r²SCAN-D4": 99.2, "ωB97M(2)": 124.4, "CCSD(T)": 122.2}, "agreement": "The 5 values agree on its sign. They span 25 kJ/mol, or 21% of ωB97M-V's.", "its_parts_kJ_per_mol": {"ωB97M-V electronic energy": 131.0, "spin–orbit shift": 0.0, "PBE0-D3(BJ) zero-point energy": -9.1, "heating to 298 K": -2.8}, "PBE0-D3(BJ)_entropy_at_298_K_J_per_mol_K": -22, "ωB97M-V_Gibbs_energy_at_1_bar_kJ_per_mol": {"298 K": 126, "500 K": 129, "700 K": 133}, "D3(BJ)_dispersion's_part_of_PBE0's_value_kJ_per_mol": -1.0}, "saddle_in_PBE0-D3(BJ)": {"imaginary_wavenumber_cm⁻¹": 686, "breaking": [{"bond": "C–H", "length_Å": 1.76, "order": 0.27}, {"bond": "Al–C", "length_Å": 2.149, "order": 0.44}], "forming": [{"bond": "Al–H", "length_Å": 1.66, "order": 0.58}], "moving_hydrogen's_intrinsic_charge_e": -0.14, "centre's_intrinsic_charge_e": 0.62, "atoms_Å": "Al 0.000 0.000 0.000; H -1.433 -0.201 0.638; H 0.432 0.008 -1.521; C 1.719 -0.131 1.472; C 1.314 -1.375 1.001; H 0.797 1.213 0.806; H 1.413 0.215 2.451; H 2.603 0.349 1.073; H 0.670 -1.994 1.611; H 1.876 -1.859 0.215"}}, "rates": {"method": "Transition-state theory for this one path, with no tunnelling or recrossing. It's capped where the step or its reverse would outrun the collisions of hard spheres 5 Å across. It's the forward rate alone, in the high-pressure limit, so a small molecule at a reactor's pressure can be far slower, and a surface far faster. The rates aren't checked against measurements, and an error of 10 kJ/mol changes one 8-fold at 300 °C. The methods share their entropies, whose error can be tenfold too, and isn't in the spread.", "200 °C": {"log10_of_the_rate_per_s": {"ωB97M-V": -1.2, "PBE0-D3(BJ)": -0.4, "r²SCAN-D4": 1.0, "ωB97M(2)": -1.8, "CCSD(T)": -1.6}, "spread_across_methods_in_powers_of_ten": 2.8, "in_ωB97M-V": {"set_by": "the saddle", "ΔH_kJ_per_mol": 118, "log10_of_the_prefactor_of_exp(−ΔH/RT)_per_s": 11.8}}, "300 °C": {"log10_of_the_rate_per_s": {"ωB97M-V": 1.2, "PBE0-D3(BJ)": 1.9, "r²SCAN-D4": 3.0, "ωB97M(2)": 0.7, "CCSD(T)": 0.9}, "spread_across_methods_in_powers_of_ten": 2.3, "in_ωB97M-V": {"set_by": "the saddle", "ΔH_kJ_per_mol": 118, "log10_of_the_prefactor_of_exp(−ΔH/RT)_per_s": 11.9}}, "400 °C": {"log10_of_the_rate_per_s": {"ωB97M-V": 2.9, "PBE0-D3(BJ)": 3.5, "r²SCAN-D4": 4.4, "ωB97M(2)": 2.5, "CCSD(T)": 2.6}, "spread_across_methods_in_powers_of_ten": 2.0, "in_ωB97M-V": {"set_by": "the saddle", "ΔH_kJ_per_mol": 118, "log10_of_the_prefactor_of_exp(−ΔH/RT)_per_s": 12.0}}}, "species": [{"species": "AlH2Et", "name": "ethyldihydridoaluminium", "formula": "C2H7Al", "spin": "singlet", "starts_relaxed": {"by the learned potential": 24, "by DFT, until clearly higher": 2}, "in_PBE0-D3(BJ)": {"bonds_to_the_centre": [{"ligand": "H", "count": 2, "distances_Å": {"Al–H": 1.591}, "bond_order": 0.92, "relaxed_force_constant_N_per_m": 205, "ligand's_intrinsic_charge_e": -0.24}, {"ligand": "Et", "count": 1, "distances_Å": {"Al–C": 1.957}, "bond_order": 0.84, "relaxed_force_constant_N_per_m": 224, "ligand's_intrinsic_charge_e": -0.37}], "angles_degrees": {"C–Al–H": [120, 121], "H–Al–H": [119]}, "centre's_charge_e": {"intrinsic": 0.84, "Bader": 2.24}, "dipole_moment_D": 0.78, "highest_filled_level_eV": -7.54, "orbital_gap_eV": 6.2, "zero_point_energy_kJ_per_mol": 202.0, "entropy_at_298_K_J_per_mol_K": 305, "strongest_harmonic_infrared_bands_[cm⁻¹,km/mol]": [[495, 58], [665, 187], [788, 290], [1898, 431], [3036, 51]], "atoms_Å": "Al 0.000 0.000 0.000; H -0.841 1.291 0.396; H -0.509 -0.923 -1.191; C 2.067 0.482 2.084; C 1.643 -0.459 0.958; H 2.235 1.498 1.719; H 1.302 0.552 2.860; H 2.991 0.157 2.570; H 1.523 -1.482 1.339; H 2.444 -0.548 0.212"}}, {"species": "AlH3", "name": "aluminium trihydride", "formula": "H3Al", "spin": "singlet", "starts_relaxed": {"by the learned potential": 16, "by DFT, until clearly higher": 3}, "in_PBE0-D3(BJ)": {"bonds_to_the_centre": [{"ligand": "H", "count": 3, "distances_Å": {"Al–H": 1.584}, "bond_order": 0.93, "relaxed_force_constant_N_per_m": 212, "ligand's_intrinsic_charge_e": -0.23}], "angles_degrees": {"H–Al–H": [120]}, "centre's_charge_e": {"intrinsic": 0.7, "Bader": 2.22}, "dipole_moment_D": 0.0, "highest_filled_level_eV": -8.57, "orbital_gap_eV": 6.8, "zero_point_energy_kJ_per_mol": 48.1, "entropy_at_298_K_J_per_mol_K": 208, "strongest_harmonic_infrared_bands_[cm⁻¹,km/mol]": [[702, 324], [785, 414], [1927, 516]], "atoms_Å": "Al 0.000 0.000 0.000; H 0.311 0.949 -1.230; H 1.128 -0.303 1.071; H -1.438 -0.645 0.160"}}, {"species": "C2H4", "name": "ethylene", "formula": "C2H4", "smiles": "C=C", "spin": "singlet"}], "run_times": ["search over shapes, conformers and spins, with the learned potential OrbMol-v2, 3 runs (4 to 10 atoms): 11 to 22 s each on 4 vCPUs (AMD EPYC, Intel Xeon).", "PBE0-D3(BJ) relaxations and vibrations, in the DFT code, 3 runs (4 to 10 atoms): 10 to 83 s each on 4 vCPUs (AMD EPYC).", "single points in four functionals, with PBE0's charges and bond orders, in the DFT code, 4 runs (4 to 10 atoms): 12 to 48 s each on 4 vCPUs (AMD EPYC).", "CCSD(T) in a triple-zeta basis, and MP2 in a quadruple-zeta one, in the DFT code, 2 runs (10 atoms): 18 to 21 s each on 8 vCPUs (AMD EPYC).", "CCSD(T) in a triple-zeta basis, and MP2 in a quadruple-zeta one, in the DFT code, 2 runs (4 to 6 atoms): 5 s each on 4 vCPUs (AMD EPYC).", "search for the saddle point, with the learned potential OrbMol-v2 (10 atoms): 97 s on 4 vCPUs (AMD EPYC).", "PBE0-D3(BJ) saddle search and vibrations, in the DFT code (10 atoms): 112 s on 4 vCPUs (AMD EPYC)."]}